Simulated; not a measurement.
{"material": "RhGe on AlN(0001)", "family": "contacts to nitride semiconductors", "design": {"semiconductor": "AlN", "face": "(0001)", "contact": "RhGe"}, "name": "RhGe on AlN(0001)", "semiconductor": "AlN", "semiconductor_face": "(0001)", "contact": "RhGe", "contact_structure": "MnP type", "contact_space_group": "Pnma", "spin": "none, so any magnetic order is left out", "terminating_element": null, "segregated_element": null, "method": "Periodic cells of alternating semiconductor and contact, each with two interfaces and its own orientation of the contact, which takes the strain. The learned potential PET-MAD chose each cell's endings and arrangement. Our DFT code then relaxed all but the semiconductor's middle in r²SCAN (PAW, 480 eV). A barrier joins r²SCAN's Fermi level to the bulk's HSE06 band edges through the electrostatic potential in that middle, with spin–orbit coupling in the valence edge. It is the named face's, and the interface energy is the mean of that face's and the opposite one's. The interface energy is against the bulk semiconductor and the strained contact, whose strain energy is the learned potential's, at the chemical potentials given, which are in the middle of any range that is left free, and against the pure element for any added atoms. That with no reservoir has each cell at the potentials that favour it least, of those that the two crystals allow. A relaxation has settled once its forces are under 0.12 eV/Å and the next step promises under 0.03 eV, or once they are under 0.35 eV/Å and two steps have gained under 0.03 eV.", "check_against_measurements": {"summary": "This method failed its comparison with measurements on such contacts. Against published electron barriers of 13 contacts on GaN and AlN, it was 1.16 eV off (root mean square), though studies of n-type and p-type layers differ by more than that among themselves. Within one study, the difference between two contacts was 1.00 eV off, which is worse than the 0.42 eV of predicting none. AlGaN₂, BN, most compounds and interface energies are unchecked. That comparison came before the search was made to favour stoichiometric faces, and a rerun of most of its cases was still worse than predicting none. The calculated gaps of GaN and AlN are 3.15 and 5.61 eV, against a measured 3.43 (Liu et al., MRS Proceedings) and 6.02 (Physical Review B 82, 075208, 2010). So these values are this method's, and aren't known to be a real contact's.", "properties": {}}, "notes": ["with one cell, the barrier is that of the arrangement found, and another search could give a different one", "on this polar face the barrier is rough, as the potential's slope in the semiconductor's middle is followed in a straight line to the face", "every interface is clean and at 0 K; the search lets the outer 3 to 4 Å of each crystal mix, which for a reactive metal can take up most or all of the contact, as that may be only 11 Å thick", "the search is short and can miss the lowest arrangement, and the barriers have no image lowering or band bending", "the k-mesh is shifted to leave out the zone's centre, so states at a band's very edge aren't sampled; a negative barrier means that the Fermi level lies in the band, and its size is rough", "VASP supplied the band edges' small steps from the k-mesh to the true extrema, and the spin–orbit shift", "in choosing the cells, any more or less N than a stoichiometric face has was priced at whichever end of the semiconductor's range of chemical potentials favours it least", "the search could add or remove outer atoms, so the element that meets the contact needn't be the one that usually ends this face"], "caution": "Some of these results are doubtful; see the notes after them.", "electron_barrier_eV": 2.47, "hole_barrier_eV": 3.14, "hse06_band_gap_eV": 5.61, "interface_energy_J_per_m2": 2.04, "interface_energy_with_no_reservoir_J_per_m2": 2.17, "values_are": "means over the cells", "cells_without_a_result": 0, "barrier_standard_error_eV": 0.27, "barrier_standard_error_is": "from the 0.27 eV by which such a contact's cells usually scatter", "chemical_potentials_against_the_elements_eV": {"Al": -1.63, "N": -1.63, "Rh": -0.56, "Ge": -0.56}, "cells": [{"contact_face": "(010)", "contact_strains_percent": [-3.3, -4.9], "area_angstrom2": 33.4, "formula": "Al36Ge18N36Rh19", "electron_barrier_eV": 2.47, "hole_barrier_eV": 3.14, "interface_energy_J_per_m2": 2.04, "rough_electron_barrier_at_the_opposite_face_eV": 2.99, "k_mesh": [6, 4, 1], "largest_force_eV_per_angstrom": 0.016, "relaxation_settled": true, "thickest_mixed_layer_angstrom": 0.0, "contact_atoms": 37, "contact_atoms_over_3.6_angstrom_from_the_semiconductors": 28, "structure_from_the_learned_potential": {"lattice_angstrom": [[0.0, 5.38, 0.0], [-6.212, 0.0, 0.0], [1.388, 0.934, 39.202]], "species": ["Ge", "Ge", "Rh", "Rh", "Rh", "Rh", "Ge", "Ge", "N", "N", "N", "N", "Al", "Al", "Al", "Al", "N", "N", "N", "N", "Al", "Al", "Al", "Al", "N", "N", "N", "N", "Al", "Al", "Al", "Al", "N", "N", "N", "N", "Al", "Al", "Al", "Al", "N", "N", "N", "N", "Al", "Al", "Al", "Al", "N", "N", "N", "N", "Al", "Al", "Al", "Al", "N", "N", "N", "N", "Al", "Al", "Al", "Al", "N", "N", "N", "N", "Al", "Al", "Al", "Al", "N", "N", "N", "N", "Al", "Al", "Al", "Al", "Rh", "Rh", "Rh", "Ge", "Ge", "Rh", "Ge", "Rh", "Ge", "Ge", "Rh", "Rh", "Ge", "Rh", "Rh", "Ge", "Ge", "Ge", "Rh", "Rh", "Ge", "Rh", "Rh", "Ge", "Ge", "Ge", "Rh", "Rh", "Ge"], "cartesian_positions_angstrom": [[-1.89, 1.588, -13.942], [-5.878, 4.274, -13.946], [-4.136, 0.667, -13.852], [-3.632, 3.358, -13.851], [-0.4, 0.445, -12.306], [-1.155, 3.137, -12.302], [-5.025, 2.345, -12.131], [-2.743, 5.036, -12.131], [-3.116, 5.353, -10.271], [-4.651, 2.662, -10.271], [-0.024, 0.021, -10.205], [-1.53, 2.71, -10.201], [-3.071, 1.795, -9.702], [-4.695, 4.485, -9.703], [-1.533, 4.475, -9.625], [-0.022, 1.785, -9.625], [-3.105, 1.786, -7.798], [-4.66, 4.476, -7.799], [-6.206, 1.797, -7.741], [-1.558, 4.487, -7.741], [-4.651, 2.689, -7.173], [-3.114, -0.001, -7.173], [-1.557, 2.688, -7.167], [-6.209, -0.002, -7.166], [-3.112, 5.382, -5.277], [-4.654, 2.692, -5.278], [0.003, -0.004, -5.271], [-1.557, 2.686, -5.272], [-4.659, 4.482, -4.674], [0.001, 1.792, -4.681], [-1.555, 4.482, -4.681], [-3.107, 1.792, -4.674], [-4.659, 4.483, -2.781], [0.0, 1.793, -2.781], [-1.553, 4.483, -2.781], [-3.106, 1.793, -2.781], [-3.106, 5.38, -2.193], [-4.659, 2.69, -2.193], [0.0, 0.0, -2.193], [-1.553, 2.69, -2.193], [-3.106, 5.38, -0.294], [-4.659, 2.69, -0.294], [0.0, 0.0, -0.294], [-1.553, 2.69, -0.294], [-4.659, 4.483, 0.294], [0.0, 1.793, 0.294], [-1.553, 4.483, 0.294], [-3.106, 1.793, 0.294], [-4.659, 4.483, 2.193], [0.0, 1.793, 2.193], [-1.553, 4.483, 2.193], [-3.106, 1.793, 2.193], [-3.106, 5.38, 2.781], [-4.659, 2.69, 2.781], [0.0, 0.0, 2.781], [-1.553, 2.69, 2.781], [-3.104, 5.382, 4.69], [-4.654, 2.688, 4.692], [-0.003, -0.001, 4.692], [-1.556, 2.692, 4.692], [-4.657, 4.485, 5.256], [-0.0, 1.796, 5.254], [-1.557, 4.483, 5.266], [-3.103, 1.79, 5.269], [-4.658, 4.488, 7.164], [-6.21, 1.802, 7.164], [-1.56, 4.481, 7.193], [-3.098, 1.786, 7.2], [-6.208, 0.01, 7.723], [-4.66, 2.701, 7.727], [-1.54, 2.687, 7.734], [-3.119, 5.368, 7.762], [-0.002, 0.024, 9.62], [-4.642, 2.702, 9.632], [-1.519, 2.689, 9.689], [-3.136, 5.361, 9.722], [-3.124, 1.792, 10.183], [-1.527, 4.512, 10.232], [-6.134, 1.784, 10.288], [-4.723, 4.476, 10.323], [-1.669, 2.62, 11.989], [-5.849, 4.227, 12.635], [-5.401, 1.527, 12.803], [-1.43, 0.387, 12.799], [-3.742, 3.273, 12.849], [-2.81, 1.581, 14.455], [-4.592, 5.281, 14.519], [-2.21, 4.246, 14.521], [-0.449, 2.59, 14.569], [-1.481, 0.514, 16.313], [-5.323, 1.514, 16.322], [-5.892, 4.212, 16.324], [-3.557, 3.197, 16.345], [-2.785, 1.559, 18.136], [-2.214, 4.251, 18.13], [-4.55, 5.247, 18.124], [-0.452, 2.55, 18.125], [-1.443, 0.51, 19.927], [-5.323, 1.507, 19.919], [-5.885, 4.195, 19.914], [-3.552, 3.205, 19.931], [-2.788, 1.549, 21.719], [-2.206, 4.24, 21.723], [-4.581, 5.244, 21.741], [-0.416, 2.555, 21.745], [-1.456, 0.512, 23.502], [-5.294, 1.502, 23.593], [-5.91, 4.192, 23.589], [-3.537, 3.2, 23.503]]}, "structure_relaxed_in_r2scan": {"lattice_angstrom": [[0.0, 5.38, 0.0], [-6.212, 0.0, 0.0], [1.396, 0.896, 39.043]], "species": ["Ge", "Ge", "Rh", "Rh", "Rh", "Rh", "Ge", "Ge", "N", "N", "N", "N", "Al", "Al", "Al", "Al", "N", "N", "N", "N", "Al", "Al", "Al", "Al", "N", "N", "N", "N", "Al", "Al", "Al", "Al", "N", "N", "N", "N", "Al", "Al", "Al", "Al", "N", "N", "N", "N", "Al", "Al", "Al", "Al", "N", "N", "N", "N", "Al", "Al", "Al", "Al", "N", "N", "N", "N", "Al", "Al", "Al", "Al", "N", "N", "N", "N", "Al", "Al", "Al", "Al", "N", "N", "N", "N", "Al", "Al", "Al", "Al", "Rh", "Rh", "Rh", "Ge", "Ge", "Rh", "Ge", "Rh", "Ge", "Ge", "Rh", "Rh", "Ge", "Rh", "Rh", "Ge", "Ge", "Ge", "Rh", "Rh", "Ge", "Rh", "Rh", "Ge", "Ge", "Ge", "Rh", "Rh", "Ge"], "cartesian_positions_angstrom": [[-1.88, 1.63, -13.95], [-5.876, 4.322, -13.947], [-4.16, 0.759, -13.821], [-3.597, 3.447, -13.824], [-0.403, 0.453, -12.262], [-1.15, 3.143, -12.261], [-5.008, 2.376, -12.144], [-2.751, 5.066, -12.142], [-3.112, 5.358, -10.263], [-4.651, 2.668, -10.264], [-0.021, 0.019, -10.167], [-1.532, 2.709, -10.171], [-3.076, 1.797, -9.7], [-4.688, 4.487, -9.7], [-1.536, 4.478, -9.626], [-0.016, 1.788, -9.627], [-3.108, 1.785, -7.784], [-4.657, 4.475, -7.784], [-6.203, 1.799, -7.729], [-1.562, 4.488, -7.729], [-4.65, 2.691, -7.17], [-3.115, 0.001, -7.17], [-1.557, 2.688, -7.173], [-6.208, -0.002, -7.174], [-3.111, 5.383, -5.269], [-4.654, 2.693, -5.269], [0.003, -0.002, -5.269], [-1.556, 2.688, -5.269], [-4.659, 4.483, -4.679], [0.001, 1.793, -4.687], [-1.554, 4.483, -4.687], [-3.106, 1.794, -4.679], [-4.659, 4.483, -2.781], [0.0, 1.793, -2.781], [-1.553, 4.483, -2.781], [-3.106, 1.793, -2.781], [-3.106, 5.38, -2.193], [-4.659, 2.69, -2.193], [0.0, 0.0, -2.193], [-1.553, 2.69, -2.193], [-3.106, 5.38, -0.294], [-4.659, 2.69, -0.294], [0.0, 0.0, -0.294], [-1.553, 2.69, -0.294], [-4.659, 4.483, 0.294], [0.0, 1.793, 0.294], [-1.553, 4.483, 0.294], [-3.106, 1.793, 0.294], [-4.659, 4.483, 2.193], [0.0, 1.793, 2.193], [-1.553, 4.483, 2.193], [-3.106, 1.793, 2.193], [-3.106, 5.38, 2.781], [-4.659, 2.69, 2.781], [0.0, 0.0, 2.781], [-1.553, 2.69, 2.781], [-3.106, 5.381, 4.682], [-4.656, 2.688, 4.684], [-0.005, -0.001, 4.685], [-1.557, 2.691, 4.684], [-4.659, 4.484, 5.264], [-0.002, 1.796, 5.262], [-1.56, 4.481, 5.276], [-3.104, 1.789, 5.278], [-4.662, 4.486, 7.158], [-6.214, 1.801, 7.158], [-1.566, 4.477, 7.186], [-3.1, 1.784, 7.192], [-6.213, 0.008, 7.74], [-4.662, 2.698, 7.75], [-1.544, 2.684, 7.766], [-3.124, 5.366, 7.788], [-0.009, 0.028, 9.613], [-4.644, 2.709, 9.633], [-1.518, 2.689, 9.692], [-3.14, 5.359, 9.718], [-3.135, 1.786, 10.221], [-1.526, 4.514, 10.246], [-6.132, 1.782, 10.322], [-4.733, 4.478, 10.357], [-1.706, 2.606, 12.018], [-5.851, 4.215, 12.652], [-5.388, 1.492, 12.784], [-1.431, 0.382, 12.804], [-3.757, 3.265, 12.891], [-2.775, 1.6, 14.506], [-4.541, 5.279, 14.521], [-2.173, 4.261, 14.532], [-0.407, 2.602, 14.558], [-1.416, 0.534, 16.304], [-5.273, 1.5, 16.292], [-5.881, 4.204, 16.318], [-3.57, 3.235, 16.32], [-2.779, 1.573, 18.069], [-2.173, 4.258, 18.075], [-4.505, 5.232, 18.097], [-0.44, 2.54, 18.08], [-1.411, 0.537, 19.835], [-5.287, 1.516, 19.853], [-5.885, 4.205, 19.856], [-3.55, 3.232, 19.839], [-2.786, 1.574, 21.613], [-2.177, 4.263, 21.625], [-4.52, 5.236, 21.623], [-0.442, 2.546, 21.625], [-1.421, 0.538, 23.357], [-5.262, 1.496, 23.434], [-5.912, 4.188, 23.437], [-3.546, 3.222, 23.356]]}}], "notes_on_the_results": {"notes": ["the search could add or remove atoms at the chemical potentials given, as if from a reservoir, and the interface energy includes what that gained; had the two crystals been their only source, with pure elements left over, the same cells would give 2.17 J/m², or less if those elements reacted in turn", "the learned potential has this contact's own cell up to 4% from r²SCAN's, so its choice of cells, and the strain energy that the interface energy rests on, are less sure"]}, "run_times": ["structure search with the learned potential PET-MAD, 2 runs (102 to 109 atoms): 519 to 574 s each on 16 vCPUs (AMD EPYC, Intel Xeon).", "r²SCAN relaxation in our DFT code (109 atoms): 132 s on 16 vCPUs (AMD EPYC).", "r²SCAN single point in our DFT code (109 atoms): 434 s on 16 vCPUs (AMD EPYC)."]}